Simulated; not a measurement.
{"formula": "Y4N2SeS2", "space_group": "C2/m", "property": "spin–orbit splittings at the band edges", "method": {"name": "r²SCAN with spin–orbit coupling", "program": "dft", "known_error": "In our tests on 11 semiconductors with no atom heavier than tellurium, r²SCAN's split-off energies were typically 5% under the measured ones (in Carrier and Wei, arXiv:cond-mat/0403409), while its gaps are usually too narrow, and its spin splittings have had only one test against measurement (Sakano et al., arXiv:1205.3005)."}, "notes": ["The bands, and so the gap, were made self-consistent with spin–orbit coupling, with no atom moved.", "The crystal has an inversion, which with time reversal keeps every level twofold, so no band's spins are split.", "Coordinates of k are in the reciprocal axes of the conventional cell.", "The remaining notes are on the crystal's structure and ground state.", "The gap in r²SCAN is typically 20 to 30% too narrow, by our tests."], "values": {"r²SCAN_gap_without_the_coupling_eV": 1.72, "r²SCAN_gap_with_the_coupling_eV": 1.72, "valence_top_at": "zone-boundary point k = (1, 0, −0.5)", "conduction_bottom_at": "zone-boundary point k = (1, 0, 0)", "valence_spin_splitting_meV": 0, "valence_spin_splitting_coefficient_α_eV_Å": 0, "conduction_spin_splitting_meV": 0, "conduction_spin_splitting_coefficient_α_eV_Å": 0}, "structure": {"cell": {"a": 12.991, "b": 3.854, "c": 10.015, "beta": 128.26}, "sites": [["Y", "4i", 0.2411, 0, 0.3551], ["Y", "4i", 0.4378, 0, 0.1547], ["N", "4i", 0.3563, 0, 0.6364], ["Se", "2a", 0, 0, 0], ["S", "4i", 0.1746, 0, 0.7822]], "relaxed_in": "r²SCAN", "starting_structure": "a calculated one, made by putting other elements into a structure from the Materials Project or the Crystallography Open Database and relaxing it with the learned potential PET-OMat"}, "ground_state": {"method": "r²SCAN", "program": "dft", "energy_above_hull_meV_per_atom": 19, "magnetic_order": "none"}, "notes_on_the_results": {"notes": ["Without the coupling, neither edge is a threefold level that lies clear of the other bands, so no split-off energy is given."]}, "run_times": {"this_property": ["r²SCAN+SOC single point with band energies (9 atoms, 48 k-points, with a search for the band edges over many further k-points): 9 s on 16 vCPUs (AMD EPYC)."]}}